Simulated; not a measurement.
{"formula": "ReBr5", "space_group": "P-1", "property": "electric field gradients and quadrupole couplings", "method": {"name": "r²SCAN+rVV10", "program": "dft", "known_error": "In our tests on 74 crystals, none a known magnet or with a U, 83 quadrupole couplings lay typically 10% from the measured ones, but small ones can be far off, and in four salts with nearly degenerate d orbitals Fe's Mössbauer splittings were mostly 1.6 to 3 times too large."}, "notes": ["The gradients are for atoms at rest. Vzz is the tensor's principal value of largest size. A coupling is the size of eQVzz/h, for the isotope's tabulated quadrupole moment Q (Stone, IAEA, INDC(NDS)-0833, 2021). A site's number counts its element's sites in the structure's order. The gradients are calculated with harder PAW data than usual, which can change the gradients at elements other than Re by about a tenth.", "Spin–orbit coupling is left out, which can move the gradients at and beside Re. In our tests it moved some heavy elements' by next to nothing, and Bi's in Bi₂Se₃ by over half.", "The gradients are those of the magnetic state, whose order, uneven filling of the orbitals or slight distortion can give a site a gradient or an asymmetry that the structure's symmetry forbids. Where it makes a site's atoms differ, the largest is given. An NQR line leaves out the hyperfine field of that order, which would split it.", "The remaining notes are on the crystal's structure and ground state.", "The crystal's molecules are separate and have unpaired electrons, so the run could miss a gap that needs those to stay on their own molecules, or the molecules to distort or pair up.", "Without a U, r²SCAN+rVV10 can turn an insulating oxide or halide with moments into a metal.", "The magnetic orders were compared without spin–orbit coupling, which is strong on Re, and can change which is lowest.", "r²SCAN+rVV10 can give a metal moments that are too large, or that the real one lacks, and can choose the wrong order."], "structure": {"cell": {"a": 6.351, "b": 6.876, "c": 9.361, "alpha": 109, "beta": 90.3, "gamma": 116.39}, "sites": [["Re", "2i", 0.1009, 0.2103, 0.2159], ["Br", "2i", 0.0739, 0.8141, 0.5596], ["Br", "2i", 0.1276, 0.6173, 0.8506], ["Br", "2i", 0.2526, 0.1955, 0.9538], ["Br", "2i", 0.3133, 0.0013, 0.244], ["Br", "2i", 0.4458, 0.5845, 0.3421]], "relaxed_in": "r²SCAN+rVV10", "starting_structure": "a calculated one from the Open Quantum Materials Database"}, "values": {"sites": {"Re": {"Vzz_1e21_V_per_m2": -10.1, "asymmetry": 0.58, "Vzz_axis": "towards a neighbouring Br", "isotope": "187Re", "quadrupole_coupling_size_MHz": 472, "highest_NQR_line_MHz": 134}, "Br1": {"Vzz_1e21_V_per_m2": 30.9, "asymmetry": 0.13, "isotope": "79Br", "quadrupole_coupling_size_MHz": 230, "highest_NQR_line_MHz": 116}, "Br2": {"Vzz_1e21_V_per_m2": 25.8, "asymmetry": 0.17, "isotope": "79Br", "quadrupole_coupling_size_MHz": 193, "highest_NQR_line_MHz": 96.8}, "Br3": {"Vzz_1e21_V_per_m2": -35.8, "asymmetry": 0.28, "isotope": "79Br", "quadrupole_coupling_size_MHz": 267, "highest_NQR_line_MHz": 135}, "Br4": {"Vzz_1e21_V_per_m2": 25.2, "asymmetry": 0.13, "isotope": "79Br", "quadrupole_coupling_size_MHz": 188, "highest_NQR_line_MHz": 94.2}, "Br5": {"Vzz_1e21_V_per_m2": 32.6, "asymmetry": 0.08, "isotope": "79Br", "quadrupole_coupling_size_MHz": 243, "highest_NQR_line_MHz": 122}}}, "ground_state": {"method": "r²SCAN+rVV10", "program": "dft", "energy_above_hull_meV_per_atom": 0, "magnetic_order": "ferromagnetic"}, "notes_on_the_results": {"notes": ["By Löwdin's projections, Re's d orbitals hold 5.44 electrons, and dxy + dx²−y² − (dxz + dyz)/2 − dz² is +0.06, with z along the axis of Vzz. These counts move charge from anions to cations, so they compare only between sites with like neighbours, and to about 0.03 electron. A positive imbalance makes Vzz more positive, but uneven p orbitals, which aren't counted, often outweigh it.", "At Br1, Br2, Br3, Br4 and Br5, a coarser mesh of k-points may change the gradient by up to a quarter, or by 0.04 × 10²¹ V/m² where it is small."]}, "run_times": {"this_property": ["r²SCAN+rVV10 single point with electric field gradients (12 atoms, 540 k-points, spin-polarised, 800 eV cutoff): 7.3 min on 32 vCPUs (Intel Xeon).", "r²SCAN+rVV10 single point with electric field gradients (12 atoms, 280 k-points, spin-polarised, 800 eV cutoff): 17 min on 16 vCPUs (Intel Xeon).", "r²SCAN+rVV10 single point (12 atoms, 320 k-points, spin-polarised): 48 s on 16 vCPUs (AMD EPYC).", "Together these used 8.7 vCPU-hours."]}}